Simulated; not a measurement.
{"formula": "BaZn3V2O8(OH)2", "space_group": "R-3m", "property": "point defect", "of": {"defect": "V on Zn's site"}, "method": {"name": "r²SCAN supercell at one k-point, searched from several starting structures in PBEsol, corrected for its size, and set against HSE06's band edges", "program": "VASP 6.6.1, with our DFT code for the band edges and the permittivity, and pydefect 0.10.1 for the correction"}, "notes": ["Where V has a partly filled d or f shell, its levels are less sure, since r²SCAN misplaces such a shell.", "The remaining notes are on the crystal's structure and ground state.", "In our tests on thirteen oxides of pentavalent V, the gap in r²SCAN was from 13% narrower than the measured one to 30% wider, and more often wider."], "caution": "Some of these results are doubtful; see the notes after them.", "structure": {"cell": {"a": 5.941, "c": 20.941}, "sites": [["Ba", "3a", 0, 0, 0], ["Zn", "9d", 0.5, 0, 0.5], ["V", "6c", 0, 0, 0.4121], ["O", "6c", 0, 0, 0.2102], ["O", "6c", 0, 0, 0.3326], ["O", "18h", 0.1607, 0.8393, 0.562], ["H", "6c", 0, 0, 0.2577]], "relaxed_in": "r²SCAN", "starting_structure": "a measured one from the Crystallography Open Database"}, "values": {"host_band_gap_eV": 4.66, "stable_charges": [3, 2, 1, 0, -1], "transition_levels": [{"charges": "+3/+2", "above_valence_band_eV": 1.48, "below_conduction_band_eV": 3.18}, {"charges": "+2/+1", "above_valence_band_eV": 2.06, "below_conduction_band_eV": 2.6}, {"charges": "+1/0", "above_valence_band_eV": 3.31, "below_conduction_band_eV": 1.35}, {"charges": "0/-1", "above_valence_band_eV": 4.03, "below_conduction_band_eV": 0.63}], "formation_energy_with_fermi_level_at_valence_band_top_eV": {"+3": -5.7, "+2": -4.22, "+1": -2.17, "0": 1.14, "-1": 5.17}, "formation_energy_with_fermi_level_in_mid_gap_eV": 0.16, "growth_for_these_energies": {"favours_the_defect": "most", "chemical_potentials_from_elements_at_0_K_eV": {"V": -3.74, "Zn": -1.15}, "in_equilibrium_with": ["H₂ gas at 1000 K and 1 bar", "solid Ba₂ZnV₂O₈ from the Materials Project", "solid Zn₂V₂O₇ from the Materials Project", "solid Zn₃V₂O₈ from the Materials Project"]}, "opposite_growth": {"chemical_potentials_from_elements_at_0_K_eV": {"V": -6.74, "Zn": -2.17}, "in_equilibrium_with": ["O₂ gas at 1000 K and 1 bar", "solid Zn(OH)₂ from the Materials Project", "solid Ba₂ZnV₂O₈ from the Materials Project", "solid ZnO from the Materials Project"], "adds_to_formation_energy_eV": 1.98}, "unpaired_electrons": {"+3": 0, "+2": 1, "+1": 2, "0": 3, "-1": 4}, "capture_of_a_carrier": {"charge_before": 2, "captures": "electron", "zero_phonon_line_eV": 2.6, "relaxation_energy_eV": 1.25, "mean_phonon_energy_meV": 84, "huang_rhys_factor": null, "classical_barrier_to_nonradiative_capture_eV": 0.37, "emission_peak_if_radiative_eV": 1.36, "emission_width_at_300_K_eV": 0.79}}, "ground_state": {"method": "r²SCAN", "program": "our DFT code", "energy_above_hull_meV_per_atom": 0, "magnetic_order": "none"}, "notes_on_the_results": {"notes": ["By its imaginary polar vibration the perfect crystal would distort at 0 K, and these numbers are for the undistorted form.", "Charges from +3 to −1 were calculated, in a supercell of 72 atoms whose images lie 9.8 Å apart. There, at one mean-value k-point, away from Γ, VASP relaxed 30 defect structures with PBEsol, and then, with r²SCAN, the best at each charge that the defect held. A relaxation stops, often at its first step in the second functional, once it is predicted to gain under 4 meV more in the first or 8 meV in the second, and that gain is counted. One that runs out of steps may have up to 50 meV left. The size correction (after Kumagai and Oba) uses a static permittivity taken as 12 to 54 by axis. In our DFT code's perturbation theory with r²SCAN a polar vibration is imaginary, at 21i cm⁻¹, so the crystal has no static permittivity of its own, and that vibration is taken as real and very soft.", "Aligned by the mean electrostatic potential, HSE06's valence-band top lies 0.90 eV below r²SCAN's, and its conduction-band bottom 0.53 eV above r²SCAN's, whose gap is 3.22 eV with the supercell's settings. Unless it is said below, a deep level stays put while those edges move, so its depth changes by that edge's shift.", "At a charge of +3, it has 6 O at 1.80 to 2.13 Å, where Zn had 6 O at 1.94 to 2.18 Å, and lies 0.3 Å off the site. At a charge of +2, with one unpaired electron and 84% of the atoms' spin on one V, it has 6 O at 1.84 to 2.07 Å, where Zn had 6 O at 1.94 to 2.18 Å. At a charge of +1, with two unpaired electrons and 90% of the atoms' spin on one V, it has 6 O at 1.96 to 2.04 Å, where Zn had 6 O at 1.94 to 2.18 Å. At a charge of 0, with three unpaired electrons and 76% of the atoms' spin on one V, it has 6 O at 2.02 to 2.06 Å, where Zn had 6 O at 1.94 to 2.18 Å. At a charge of −1, with four unpaired electrons and 55% of the atoms' spin on one V, it has 6 O at 2.02 to 2.07 Å, where Zn had 6 O at 1.94 to 2.18 Å.", "At a charge of +2 the defect can capture an electron from the conduction-band bottom, which frees 2.60 eV. The atoms then move, by 6.3 amu^½ Å in mass-weighted distance, and give 1.25 eV to phonons, so the emission peaks at 1.36 eV. Of that relaxation, 0.36 eV is the correction for the cell's size, mostly for the ions' polarisation beyond it. The motion and its forces are only those within the cell. By the forces that set off that motion, the phonons' mean energy is 84 meV, and so the Huang–Rhys factor is 15. That makes the band 0.76 eV wide at half its height in the cold, and 0.79 eV at 300 K. The two states' parabolas cross 0.37 eV up, which is the classical barrier to capture without light. Any error in HSE06's gap passes into these energies. Stiff modes rule the phonons' mean energy, and far softer ones the atoms' motion, so that Huang–Rhys factor can't be trusted. This isn't the light of a transition within V's own d or f shells, which wasn't calculated. The electron is taken from its band's edge, though by this method it first traps itself in this crystal, by 0.83 eV, which would lower the zero-phonon line by as much. In our tests in GaN, this method's emission peaks were 0.15 to 0.9 eV too low.", "H₂ and O₂ are taken as no richer than at 1000 K and 1 bar, and all else is at 0 K. With the Fermi level less than 2.17 eV above the valence-band top its energy is below zero, so it would form until it had pushed the Fermi level back.", "By this method, the last electron at a charge of −1 is bound hardly more deeply, if at all, than one that traps itself in the perfect crystal, which gains 0.83 eV with its self-interaction avoided. So it may belong or pass to the host, and that charge may not be stable. Only the nearest neighbours are listed, so longer bonds may be left out. In such a compound of V, HSE06's gap may be too wide as well as too narrow, and the levels' depths err with it. The edges' error also passes into the formation energies of charged states, and of those with a shallow or localised carrier."], "on_the_method": {"known_error": "This sort of defect wasn't checked systematically, but donors' levels deeper than 0.1 eV were 0.4 eV from measured ones on average, and anion vacancies' 0.6 eV; formation energies were 0.5 eV off for Schottky and Frenkel pairs, nearly all in halides, and a like calculation of neutral oxygen vacancies was 0.8 eV off."}}, "run_times": {"this_property": ["Our DFT code, r²SCAN single point (18 atoms, 50 k-points): 10 s on 4 vCPUs (AMD EPYC).", "Our DFT code, HSE06 single point with band energies (18 atoms, 25 k-points, bands at 3 k-points): 56 s on 16 vCPUs (AMD EPYC).", "Our DFT code, r²SCAN single point with band energies (18 atoms, 108 k-points, bands at 4 k-points): 11 s on 4 vCPUs (AMD EPYC).", "Our DFT code, r²SCAN DFPT Γ-point phonons, permittivity and Born charges with their ground state (18 atoms, 50 k-points, further k-points of its own for the field's response): 32 s on 16 vCPUs (AMD EPYC).", "pydefect, finite-size charge corrections, 30 runs: 2 to 4 s each on 4 vCPUs, summing to 77 s.", "Its runs, timed or not, include those on the perfect crystal, and any on an element, but not those behind its hull of competing phases."]}}